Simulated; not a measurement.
{"reaction": "As(vinyl)3 → AsH(vinyl)2 + C2H2", "what": "β-Hydride elimination from vinyl in trivinylarsine, in the gas", "ligands": {"vinyl": "vinyl"}, "about": "Each species is calculated as one uncharged molecule in vacuum, in its lowest form found, whatever its form in a real solid, liquid or vapour. Molecules are chosen to fill series, and some have never been made.", "series": ["β-Hydride elimination from vinyl in M(vinyl)3, in the gas", "β-Hydride elimination from X in AsX3, in the gas"], "method": {"program": "The DFT code, in Gaussian basis sets, with all electrons and scalar relativity (X2C).", "structures": "Shapes, conformers and spins were searched with the learned potential OrbMol-v2. The lowest few of each spin were then relaxed in PBE0-D3(BJ), which also gave the harmonic vibrations. That used x2c-TZVPPall on C and H, and the energies' basis on other atoms.", "energies": "Single points on those structures, each with a search for lower electronic states, in x2c-TZVPPall (quadruple zeta from K on) with added diffuse functions, and with no counterpoise correction. Open shells are unrestricted, and so is a singlet where that lowers it. Each species has the spin that is lowest in ωB97M-V, which is the main method. ωB97M(2) is a double hybrid.", "CCSD(T)": "On restricted Hartree–Fock orbitals, in x2c-TZVPPall, plus MP2's change on going to x2c-QZVPPall with added diffuse functions. Hf to Hg instead have cc-pwCVTZ-PP and cc-pwCVQZ-PP, with core potentials. The valence is correlated, with any shells just under it, and the rest is frozen. It isn't extrapolated to a complete basis.", "thermal_terms": "An ideal gas at 1 bar, of rigid rotors with PBE0-D3(BJ)'s unscaled harmonic vibrations. The entropy of modes under about 100 cm⁻¹ is damped by Grimme's formula. Only one conformer counts, so entropies and free energies of floppy molecules are rough. All the methods share these terms, and the spin–orbit shift.", "charges_and_bond_orders": "Intrinsic charges and spin populations come from the DFT code's own form of intrinsic atomic orbitals, and bond orders are Wiberg–Mayer indices in similar orbitals.", "spin_orbit_coupling": "Only degenerate radicals' first-order lowering is counted, from their PBE0 orbitals, or for a free atom from the DFT code's built-in PBE atom."}, "check_against_measurements": "This kind of step is unchecked, as the check had no such case. On 16 measured enthalpies of reductive elimination (of H2, CH4, SiH4 or a halogen, mostly from groups 13 and 14), ωB97M-V is off by a mean of 11 kJ/mol (3.7%), and passes the marks that were set beforehand.", "check_of_the_search": "Of 139 random reactions that were searched again, with 2.5 times the effort and other random starts, 0 of 263 species and 2 of 32 saddles came out over 4 kJ/mol lower. The largest fall in a barrier was 41 kJ/mol (13%). The reaction enthalpies moved by a mean of 0.1 kJ/mol (0.04%). That leaves out 1 whose repeat hadn't ended.", "products_less_reactants": {"enthalpy_at_298_K_kJ_per_mol": {"ωB97M-V": 158.6, "PBE0-D3(BJ)": 178.4, "r²SCAN-D4": 168.9, "ωB97M(2)": 157.3, "CCSD(T)": 154.7}, "agreement": "The 5 values agree on its sign. They span 24 kJ/mol, or 15% of ωB97M-V's.", "its_parts_kJ_per_mol": {"ωB97M-V electronic energy": 174.9, "spin–orbit shift": 0.0, "PBE0-D3(BJ) zero-point energy": -18.9, "heating to 298 K": 2.6}, "PBE0-D3(BJ)_entropy_at_298_K_J_per_mol_K": 146, "ωB97M-V_Gibbs_energy_at_1_bar_kJ_per_mol": {"298 K": 115, "500 K": 84, "700 K": 52}, "D3(BJ)_dispersion's_part_of_PBE0's_value_kJ_per_mol": 9.9}, "barrier": {"path": "One step, in the reactant's spin, in which a hydrogen moves from the ligand's β carbon to the centre, through a four-membered ring. No other mechanism was searched, and one may be faster.", "search": "It's the lowest found in 48 tries with the learned potential OrbMol-v2, refined in PBE0-D3(BJ). Only the potential's own saddle, which lies close by, was followed downhill to both sides.", "check_against_measurements": "This reaction counts as unchecked, as the check had too few cases like it. A check on 9 measured activation energies (of β-hydride elimination from alkyls of B, Al and Ga, and of the decay of SiH4, Si2H6 and GeH4) missed its marks, as only 5 gave a saddle in PBE0. With ωB97M-V added for such saddles, 9 of the same cases give one, and ωB97M-V is off by a mean of 10 kJ/mol (6.3%), and most on Si2H6, whose saddle lies under its products. Its changes between like molecules are 83% off, and too few are clear for a verdict.", "from_the_separate_reactants_to_the_saddle_without_tunnelling": {"enthalpy_at_298_K_kJ_per_mol": {"ωB97M-V": 345.3, "PBE0-D3(BJ)": 331.9, "r²SCAN-D4": 326.8, "ωB97M(2)": 345.6, "CCSD(T)": 346.2}, "agreement": "The 5 values agree on its sign. They span 19 kJ/mol, or 6% of ωB97M-V's.", "its_parts_kJ_per_mol": {"ωB97M-V electronic energy": 364.0, "spin–orbit shift": 0.0, "PBE0-D3(BJ) zero-point energy": -18.2, "heating to 298 K": -0.4}, "PBE0-D3(BJ)_entropy_at_298_K_J_per_mol_K": -9, "ωB97M-V_Gibbs_energy_at_1_bar_kJ_per_mol": {"298 K": 348, "500 K": 350, "700 K": 352}, "D3(BJ)_dispersion's_part_of_PBE0's_value_kJ_per_mol": -0.5}, "saddle_in_PBE0-D3(BJ)": {"imaginary_wavenumber_cm⁻¹": 813, "breaking": [{"bond": "C–H", "length_Å": 2.032, "order": 0.15}, {"bond": "As–C", "length_Å": 1.885, "order": 1.0}], "forming": [{"bond": "As–H", "length_Å": 1.563, "order": 0.76}], "moving_hydrogen's_intrinsic_charge_e": 0.06, "centre's_intrinsic_charge_e": 0.94, "atoms_Å": "As 0.000 0.000 0.000; C 1.124 -1.738 -1.941; C 1.139 -1.404 -0.658; H 1.784 -2.504 -2.333; H 0.452 -1.257 -2.643; H 1.816 -1.875 0.048; C -1.685 -0.385 2.250; C -0.480 -0.626 1.755; H -1.960 -0.702 3.250; H -2.440 0.138 1.672; H 0.283 -1.140 2.332; C -1.128 1.863 -1.351; C -1.404 0.569 -1.123; H -1.853 2.378 -1.999; H 0.473 1.482 -0.159; H -2.199 -0.102 -1.441"}}, "rates": {"method": "Transition-state theory for this one path, with no tunnelling or recrossing. It's capped where the step or its reverse would outrun the collisions of hard spheres 5 Å across. It's the forward rate alone, in the high-pressure limit, so a small molecule at a reactor's pressure can be far slower, and a surface far faster. The rates aren't checked against measurements, and an error of 10 kJ/mol changes one 8-fold at 300 °C. The methods share their entropies, whose error can be tenfold too, and isn't in the spread.", "200 °C": {"log10_of_the_rate_per_s": {"ωB97M-V": -25.6, "PBE0-D3(BJ)": -24.1, "r²SCAN-D4": -23.6, "ωB97M(2)": -25.6, "CCSD(T)": -25.7}, "spread_across_methods_in_powers_of_ten": 2.1, "in_ωB97M-V": {"set_by": "the saddle", "ΔH_kJ_per_mol": 345, "log10_of_the_prefactor_of_exp(−ΔH/RT)_per_s": 12.5}}, "300 °C": {"log10_of_the_rate_per_s": {"ωB97M-V": -18.9, "PBE0-D3(BJ)": -17.6, "r²SCAN-D4": -17.2, "ωB97M(2)": -18.9, "CCSD(T)": -18.9}, "spread_across_methods_in_powers_of_ten": 1.8, "in_ωB97M-V": {"set_by": "the saddle", "ΔH_kJ_per_mol": 345, "log10_of_the_prefactor_of_exp(−ΔH/RT)_per_s": 12.6}}, "400 °C": {"log10_of_the_rate_per_s": {"ωB97M-V": -14.1, "PBE0-D3(BJ)": -13.1, "r²SCAN-D4": -12.7, "ωB97M(2)": -14.1, "CCSD(T)": -14.2}, "spread_across_methods_in_powers_of_ten": 1.5, "in_ωB97M-V": {"set_by": "the saddle", "ΔH_kJ_per_mol": 345, "log10_of_the_prefactor_of_exp(−ΔH/RT)_per_s": 12.7}}}, "species": [{"species": "As(vinyl)3", "name": "trivinylarsine", "formula": "C6H9As", "spin": "singlet", "starts_relaxed": {"by the learned potential": 48, "by DFT, until clearly higher": 3}, "in_PBE0-D3(BJ)": {"bonds_to_the_centre": [{"ligand": "vinyl", "count": 3, "distances_Å": {"As–C": 1.943}, "bond_order": 0.94, "relaxed_force_constant_N_per_m": 261, "ligand's_intrinsic_charge_e": -0.18}], "angles_degrees": {"C–As–C": [96, 97]}, "centre's_charge_e": {"intrinsic": 0.57, "Bader": 0.98}, "dipole_moment_D": 0.83, "highest_filled_level_eV": -6.75, "orbital_gap_eV": 6.1, "zero_point_energy_kJ_per_mol": 333.9, "entropy_at_298_K_J_per_mol_K": 405, "strongest_harmonic_infrared_bands_[cm⁻¹,km/mol]": [[619, 76], [970, 28], [989, 63], [1028, 42], [3131, 35]], "atoms_Å": "As 0.000 0.000 0.000; C 2.428 1.522 -0.096; C 1.228 1.434 0.460; H 3.115 2.325 0.151; H 2.774 0.791 -0.819; H 0.898 2.175 1.184; C -2.706 1.090 0.060; C -1.490 1.158 -0.463; H -3.511 1.728 -0.292; H -2.950 0.393 0.855; H -1.280 1.860 -1.267; C -0.682 -1.681 2.218; C -0.570 -0.427 1.802; H -0.460 -2.518 1.565; H -0.999 -1.922 3.228; H -0.800 0.400 2.470"}}, {"species": "AsH(vinyl)2", "name": "divinylarsine", "formula": "C4H7As", "spin": "singlet", "starts_relaxed": {"by the learned potential": 32, "by DFT, until clearly higher": 3}, "in_PBE0-D3(BJ)": {"bonds_to_the_centre": [{"ligand": "H", "count": 1, "distances_Å": {"As–H": 1.524}, "bond_order": 0.95, "relaxed_force_constant_N_per_m": 272, "ligand's_intrinsic_charge_e": -0.03}, {"ligand": "vinyl", "count": 2, "distances_Å": {"As–C": 1.942}, "bond_order": 0.98, "relaxed_force_constant_N_per_m": 252, "ligand's_intrinsic_charge_e": -0.2}], "angles_degrees": {"C–As–C": [98], "C–As–H": [94, 96]}, "centre's_charge_e": {"intrinsic": 0.4, "Bader": 0.93}, "dipole_moment_D": 0.81, "highest_filled_level_eV": -6.89, "orbital_gap_eV": 6.41, "zero_point_energy_kJ_per_mol": 243.6, "entropy_at_298_K_J_per_mol_K": 351, "strongest_harmonic_infrared_bands_[cm⁻¹,km/mol]": [[756, 32], [806, 35], [967, 30], [992, 32], [2157, 117]], "atoms_Å": "As 0.000 0.000 0.000; H -0.159 1.496 0.243; C 0.248 -0.348 -2.879; C 0.723 0.232 -1.787; H 0.741 -0.235 -3.839; H -0.649 -0.959 -2.861; H 1.631 0.827 -1.839; C -2.506 -1.370 -0.026; C -1.845 -0.322 -0.496; H -2.045 -2.073 0.659; H -3.536 -1.567 -0.306; H -2.319 0.369 -1.187"}}, {"species": "C2H2", "name": "acetylene", "formula": "C2H2", "smiles": "C#C", "spin": "singlet"}], "run_times": ["search over shapes, conformers and spins, with the learned potential OrbMol-v2, 3 runs (4 to 16 atoms): 14 to 197 s each on 4 vCPUs (AMD EPYC).", "PBE0-D3(BJ) relaxations and vibrations, in the DFT code (16 atoms): 245 s on 8 vCPUs (AMD EPYC).", "single points in four functionals, with PBE0's charges and bond orders, in the DFT code, 2 runs (16 atoms): 93 to 123 s each on 8 vCPUs (AMD EPYC).", "PBE0-D3(BJ) relaxations and vibrations, in the DFT code, 2 runs (4 to 12 atoms): 8 to 175 s each on 4 vCPUs (AMD EPYC).", "single points in four functionals, with PBE0's charges and bond orders, in the DFT code, 2 runs (4 to 12 atoms): 18 to 102 s each on 4 vCPUs (AMD EPYC).", "CCSD(T) in a triple-zeta basis, and MP2 in a quadruple-zeta one, in the DFT code, 3 runs (12 to 16 atoms): 49 to 181 s each on 16 vCPUs (AMD EPYC).", "CCSD(T) in a triple-zeta basis, and MP2 in a quadruple-zeta one, in the DFT code (4 atoms): 8 s on 4 vCPUs (AMD EPYC).", "search for the saddle point, with the learned potential OrbMol-v2 (16 atoms): 569 s on 4 vCPUs (AMD EPYC).", "PBE0-D3(BJ) saddle search and vibrations, in the DFT code (16 atoms): 110 s on 8 vCPUs (AMD EPYC)."]}